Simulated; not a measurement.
{"material": "amorphous SiO₂/largely crystalline HfO₂ with an oxide layer of 75% Pa and 25% B", "family": "dipole layers between amorphous silica and largely crystalline hafnia", "design": {"dopant": "B", "codopant": "Pa", "share": 75}, "added_cations_1e14_per_cm2": {"B": 1.81, "Pa": 5.44}, "method": "Learned potentials made this structure. NEP89 quenched the two films, and PET-MAD relaxed them, and then, with every mass set to 25 u, melted the middle of the stack at 5000 K, held it at 3200 K for 4.5 ps, cooled it to 1400 K in 9 ps and then to 100 K, and relaxed it. r²SCAN at 500 eV (PAW, Γ point, dipole correction) then relaxed it for up to 12 steps, towards 0.12 eV/Å. Atoms tagged 0 stayed where the potentials put them, and those tagged 2 moved as one body. The undoped stacks' and crystalline oxides' values were calculated beforehand in the DFT code, with the same PAW files. A threshold shift is the vacuum step of a blank, which is the same stack with a layer of HfO₂, less this stack's.", "check_against_measurements": "This method missed its check: for six elements, differences between mean shifts were 0.32 V off, where 0.25 was allowed and predicting no change gives 0.44. That supports a large change's direction, and not its size. The other quantities are unchecked. No measured shift was compared for B. No measured shift was compared for Pa.", "limits": "There is no silicon channel, gate metal or fixed charge, and the layer was put at the interface by hand. The potentials have no explicit long-range electrostatics. PET-MAD's energies favour large dipoles more than r²SCAN's do, so it probably exaggerates differences between layers. The slab's free faces can set its gap. The melt's height is fixed by an assumed volume for each oxide, which the added thickness mostly repeats.", "note": "This is one small glass. Its step scatters from glass to glass by 0.6 to 1.2 V, depending on the layer, so only the mean of many is a prediction. A state's shares are as the DFT code divides it among the atoms, and another division would give other shares.", "zero_of_the_shifts": "The blank only adds HfO₂ to HfO₂, which should shift nothing, yet its vacuum step lies 0.26 ± 0.05 V from that of the stack with no layer, for an unknown cause. So the zero of these shifts is unsure by about that much, and those from the blank were mostly more negative than the measured ones. This layer's mean shift is negative from the blank and positive from the stack with no layer, so the calculation doesn't show which way it moves a threshold.", "threshold_shift_of_all_cells_V": {"mean": -0.244, "standard_error": 0.064, "cells": 126, "mean_from_the_stack_with_no_layer": 0.022}, "r2SCAN": {"vacuum_step_hafnia_less_silica_eV": -1.041, "slab_gap_eV": 2.457, "highest_filled_state_shares": {"Si": 0.0, "O": 0.95, "Hf": 0.05, "Pa": 0.0, "B": 0.0}, "lowest_empty_state_shares": {"Si": 0.0, "O": 0.13, "Hf": 0.0, "Pa": 0.87, "B": 0.0}, "threshold_shift_V": -0.56, "largest_force_left_eV_per_angstrom": 0.292, "dopants": {"B": {"effective_coordination_number": 2.99, "oxygen_bond_angstrom": 1.365, "share_of_its_oxygens_on_Si": 0.67, "share_of_its_oxygens_on_Hf": 0.17}, "Pa": {"effective_coordination_number": 4.95, "oxygen_bond_angstrom": 2.155, "share_of_its_oxygens_on_Si": 0.46, "share_of_its_oxygens_on_Hf": 0.54}}, "Si_O_Si_bridges": 38, "oxygens_on_one_Si": 20, "O_O_bonds": 0}, "structure_from_the_learned_potentials": {"cell_angstrom": [10.5, 10.5, 29.0], "elements": "Si Si Si Si O Si O O O O O O O O Si O Si O O O O Si Si O Si O Si Si O Si O Si O O Si O O Si Si O Si O O O Si O Si O O O O O O O O Si O O O Si O O O O O O Si O O O Si O O O O Hf Hf Hf O O Hf O Hf O Hf O O Hf O O Hf Hf O O Hf Hf O O Hf Hf O O O O Hf O O Hf O Hf O O Hf O O O O O O O Hf O O O O Hf Hf O O O O O Hf Hf O O O O O O O O Hf Hf O Pa O O O O Pa Pa O B Pa O O O Pa O O O O O O B O O O Pa", "tags": "10110101010010101001100110010000001010010001110011011111001011010101111012222222211112211112212111111122111221212121221211121121221112221212222211111111111111111111111111", "positions_angstrom": [[3.441, 10.262, 11.782], [0.029, 0.477, 5.993], [2.663, 6.328, 16.566], [4.692, 9.516, 8.902], [0.359, 4.674, 5.354], [7.084, 2.566, 10.625], [9.82, 3.483, 7.376], [1.05, 1.857, 10.504], [0.684, 6.24, 7.564], [6.979, 3.001, 12.171], [0.181, 1.954, 5.342], [3.672, 9.9, 7.645], [0.315, 6.632, 10.057], [10.15, 7.222, 5.365], [4.59, 3.831, 9.288], [7.643, 7.976, 5.443], [0.034, 5.598, 8.881], [6.54, 6.491, 7.241], [8.519, 3.264, 5.073], [5.129, 6.788, 13.374], [4.053, 9.414, 13.052], [5.299, 6.483, 8.253], [2.772, 0.63, 7.044], [6.706, 7.188, 16.321], [0.704, 0.325, 10.92], [7.267, 3.893, 7.295], [9.726, 9.904, 8.514], [6.035, 5.512, 12.949], [4.418, 3.445, 7.744], [9.18, 8.419, 5.87], [9.658, 9.838, 5.194], [4.358, 3.107, 6.174], [4.987, 6.878, 5.162], [2.139, 1.494, 8.272], [1.758, 2.769, 9.376], [1.559, 10.446, 6.202], [6.068, 10.375, 8.788], [0.732, 6.16, 5.934], [6.57, 6.749, 5.653], [10.217, 5.643, 12.403], [3.713, 6.039, 5.825], [9.44, 8.628, 7.489], [3.912, 6.239, 7.429], [6.709, 8.906, 13.545], [8.919, 5.675, 13.371], [7.536, 5.79, 12.446], [8.556, 4.02, 8.25], [9.779, 0.637, 7.438], [2.78, 5.562, 18.02], [9.039, 4.299, 14.195], [2.232, 6.563, 5.432], [0.418, 9.932, 9.578], [5.268, 5.32, 9.378], [7.209, 0.959, 10.593], [8.23, 3.215, 9.638], [0.328, 6.943, 11.639], [7.074, 5.351, 5.002], [8.817, 5.601, 8.573], [1.844, 10.039, 11.731], [9.993, 3.36, 5.765], [0.778, 4.125, 9.204], [4.029, 9.798, 10.345], [3.708, 4.437, 5.477], [5.126, 7.956, 8.898], [3.584, 1.677, 6.085], [3.634, 1.37, 11.942], [7.146, 3.866, 5.671], [3.116, 3.521, 9.9], [9.929, 8.217, 12.007], [8.345, 9.922, 9.332], [5.411, 9.802, 13.922], [5.812, 2.971, 5.44], [5.206, 9.962, 15.555], [0.727, 6.646, 23.945], [7.73, 6.646, 23.938], [4.23, 0.027, 22.467], [5.979, 2.691, 23.568], [7.729, 0.029, 22.469], [5.979, 4.162, 22.175], [9.481, 6.69, 21.982], [9.478, 2.691, 23.574], [1.719, 6.008, 15.267], [2.428, 1.234, 19.722], [6.106, 3.113, 19.4], [5.875, 1.175, 19.787], [5.98, 6.69, 21.982], [9.48, 4.162, 22.184], [4.826, 1.483, 16.468], [0.495, 5.262, 20.336], [9.125, 2.908, 19.31], [5.903, 5.274, 16.213], [7.73, 5.277, 22.465], [7.725, 3.839, 23.995], [2.386, 7.846, 17.05], [0.73, 5.279, 22.47], [10.148, 0.166, 16.432], [5.968, 5.447, 18.289], [4.923, 8.127, 18.888], [0.578, 3.871, 18.782], [8.114, 2.792, 15.021], [9.493, 5.33, 18.307], [7.724, 5.479, 20.329], [2.476, 1.442, 21.985], [2.478, 9.415, 22.184], [9.595, 0.933, 19.727], [7.546, 4.059, 16.672], [1.476, 0.969, 16.137], [0.727, 0.029, 22.47], [5.981, 1.439, 21.985], [6.0, 6.738, 19.865], [2.475, 6.693, 21.986], [0.78, 0.125, 20.46], [4.229, 5.278, 22.466], [0.709, 1.817, 18.698], [4.231, 6.644, 23.94], [6.208, 0.409, 17.89], [9.478, 9.413, 22.178], [4.23, 3.836, 23.993], [4.226, 0.25, 20.421], [5.98, 9.411, 22.178], [7.763, 4.2, 18.661], [0.003, 9.558, 14.764], [9.369, 10.196, 18.197], [0.729, 1.396, 23.945], [8.908, 6.986, 14.313], [9.563, 6.674, 19.804], [2.479, 2.691, 23.57], [8.21, 9.727, 15.868], [7.728, 9.088, 23.995], [0.726, 9.089, 23.996], [4.41, 5.466, 20.305], [0.577, 7.888, 19.409], [4.167, 4.04, 18.76], [2.478, 7.941, 23.572], [4.23, 9.086, 23.994], [0.729, 3.839, 23.998], [1.189, 3.806, 16.86], [7.729, 1.396, 23.944], [7.727, 7.76, 19.078], [4.228, 1.394, 23.939], [2.479, 4.164, 22.181], [9.478, 1.442, 21.988], [5.98, 7.94, 23.568], [9.478, 7.94, 23.568], [4.848, 4.702, 12.148], [2.617, 8.087, 19.136], [4.652, 3.704, 16.792], [5.6, 2.834, 10.021], [4.073, 1.841, 18.425], [2.445, 3.35, 19.609], [1.485, 2.755, 15.137], [4.9, 2.595, 13.096], [0.411, 2.046, 13.421], [7.19, 0.078, 9.56], [6.831, 8.931, 17.284], [1.894, 7.009, 12.119], [6.176, 4.558, 14.312], [9.904, 0.464, 11.91], [3.104, 6.068, 13.542], [4.109, 6.208, 15.781], [7.66, 0.364, 20.312], [3.638, 1.879, 14.902], [6.289, 2.092, 15.358], [2.786, 3.998, 13.642], [8.684, 1.207, 13.73], [9.845, 1.303, 13.02], [2.518, 9.984, 18.61], [9.538, 2.019, 16.134], [5.789, 0.74, 13.26], [8.82, 9.063, 13.725]]}, "structure_after_r2SCAN": {"cell_angstrom": [10.5, 10.5, 29.0], "elements": "Si Si Si Si O Si O O O O O O O O Si O Si O O O O Si Si O Si O Si Si O Si O Si O O Si O O Si Si O Si O O O Si O Si O O O O O O O O Si O O O Si O O O O O O Si O O O Si O O O O Hf Hf Hf O O Hf O Hf O Hf O O Hf O O Hf Hf O O Hf Hf O O Hf Hf O O O O Hf O O Hf O Hf O O Hf O O O O O O O Hf O O O O Hf Hf O O O O O Hf Hf O O O O O O O O Hf Hf O Pa O O O O Pa Pa O B Pa O O O Pa O O O O O O B O O O Pa", "tags": "10110101010010101001100110010000001010010001110011011111001011010101111012222222211112211112212111111122111221212121221211121121221112221212222211111111111111111111111111", "positions_angstrom": [[3.492, 10.294, 11.722], [0.029, 0.477, 5.993], [2.58, 6.163, 16.425], [4.716, 9.522, 8.864], [0.359, 4.674, 5.354], [7.112, 2.585, 10.627], [9.82, 3.483, 7.376], [1.055, 1.872, 10.502], [0.684, 6.24, 7.564], [7.036, 3.024, 12.176], [0.181, 1.954, 5.342], [3.672, 9.9, 7.645], [0.322, 6.628, 10.056], [10.15, 7.222, 5.365], [4.6, 3.829, 9.286], [7.643, 7.976, 5.443], [0.031, 5.596, 8.874], [6.54, 6.491, 7.241], [8.519, 3.264, 5.073], [5.224, 6.839, 13.366], [4.145, 9.387, 12.924], [5.299, 6.483, 8.253], [2.772, 0.63, 7.044], [6.658, 7.159, 16.452], [0.731, 0.342, 10.925], [7.267, 3.893, 7.295], [9.726, 9.904, 8.514], [6.154, 5.563, 12.943], [4.418, 3.445, 7.744], [9.18, 8.419, 5.87], [9.658, 9.838, 5.194], [4.358, 3.107, 6.174], [4.987, 6.878, 5.162], [2.139, 1.494, 8.272], [1.761, 2.775, 9.364], [1.559, 10.446, 6.202], [6.079, 10.395, 8.747], [0.732, 6.16, 5.934], [6.57, 6.749, 5.653], [10.315, 5.678, 12.447], [3.713, 6.039, 5.825], [9.44, 8.628, 7.489], [3.912, 6.239, 7.429], [6.857, 8.951, 13.467], [9.029, 5.744, 13.437], [7.66, 5.848, 12.487], [8.556, 4.02, 8.25], [9.779, 0.637, 7.438], [2.795, 5.468, 17.898], [9.074, 4.39, 14.299], [2.232, 6.563, 5.432], [0.405, 9.946, 9.597], [5.272, 5.319, 9.375], [7.233, 0.985, 10.545], [8.245, 3.228, 9.639], [0.411, 6.954, 11.626], [7.074, 5.351, 5.002], [8.817, 5.601, 8.573], [1.893, 10.069, 11.715], [9.993, 3.36, 5.765], [0.783, 4.129, 9.198], [4.041, 9.824, 10.288], [3.708, 4.437, 5.477], [5.142, 7.96, 8.892], [3.584, 1.677, 6.085], [3.691, 1.397, 11.898], [7.146, 3.866, 5.671], [3.121, 3.525, 9.883], [10.08, 8.262, 12.016], [8.339, 9.905, 9.32], [5.509, 9.801, 13.776], [5.812, 2.971, 5.44], [5.184, 9.999, 15.366], [0.504, 6.382, 23.87], [7.507, 6.382, 23.863], [4.007, -0.237, 22.392], [5.756, 2.428, 23.493], [7.506, -0.235, 22.394], [5.756, 3.898, 22.1], [9.258, 6.426, 21.907], [9.255, 2.427, 23.499], [1.794, 5.589, 15.098], [2.221, 0.949, 19.566], [5.872, 2.884, 19.327], [5.635, 0.946, 19.681], [5.758, 6.426, 21.907], [9.257, 3.898, 22.109], [4.803, 1.33, 16.329], [0.306, 4.995, 20.236], [8.89, 2.646, 19.28], [5.811, 5.294, 16.212], [7.507, 5.013, 22.39], [7.502, 3.575, 23.92], [2.068, 7.607, 16.907], [0.507, 5.015, 22.395], [10.164, 0.312, 16.539], [5.797, 5.267, 18.256], [4.487, 7.863, 19.092], [0.283, 3.576, 18.67], [8.041, 2.846, 14.973], [9.249, 5.071, 18.26], [7.504, 5.232, 20.272], [2.253, 1.178, 21.91], [2.255, 9.151, 22.109], [9.334, 0.71, 19.728], [7.354, 3.974, 16.638], [1.398, 1.203, 16.002], [0.504, -0.235, 22.396], [5.758, 1.175, 21.91], [5.744, 6.518, 19.838], [2.252, 6.429, 21.912], [0.558, -0.055, 20.38], [4.006, 5.014, 22.391], [0.402, 1.442, 18.437], [4.008, 6.38, 23.865], [6.101, 0.271, 17.796], [9.255, 9.15, 22.104], [4.007, 3.573, 23.918], [3.976, 0.058, 20.323], [5.757, 9.147, 22.103], [7.516, 3.967, 18.631], [0.046, 9.741, 14.818], [9.125, 9.942, 18.15], [0.506, 1.132, 23.87], [9.049, 7.1, 14.316], [9.356, 6.383, 19.771], [2.256, 2.427, 23.496], [8.244, 9.704, 15.796], [7.505, 8.824, 23.92], [0.503, 8.825, 23.921], [4.211, 5.162, 20.24], [0.292, 7.653, 19.275], [3.956, 3.816, 18.646], [2.255, 7.677, 23.497], [4.007, 8.822, 23.919], [0.506, 3.575, 23.923], [0.986, 3.769, 16.846], [7.506, 1.132, 23.869], [7.523, 7.575, 19.144], [4.005, 1.131, 23.864], [2.256, 3.9, 22.106], [9.256, 1.178, 21.913], [5.757, 7.676, 23.493], [9.255, 7.676, 23.493], [4.96, 4.792, 12.124], [2.341, 7.775, 19.041], [4.498, 3.635, 16.692], [5.608, 2.86, 10.063], [3.904, 1.616, 18.267], [2.171, 3.051, 19.411], [1.614, 2.947, 15.039], [4.959, 2.573, 13.082], [0.402, 2.221, 13.426], [7.197, 0.092, 9.524], [7.199, 8.897, 17.382], [2.006, 6.998, 12.044], [6.212, 4.603, 14.301], [9.983, 0.498, 11.981], [3.257, 6.015, 13.378], [4.048, 6.235, 15.655], [7.421, 0.07, 20.217], [3.607, 1.853, 14.783], [6.186, 2.11, 15.154], [2.99, 3.955, 13.471], [8.728, 1.26, 13.736], [9.891, 1.406, 13.045], [2.238, 9.71, 18.498], [9.244, 1.988, 16.261], [5.851, 0.734, 13.076], [8.968, 9.158, 13.693]]}, "run_times": ["melt and quench of 2 cells with the learned potential PET-MAD, 64 runs (170 atoms): 2,174 to 5,826 s each on 4 vCPUs (AMD EPYC, Intel Xeon).", "r²SCAN relaxation, 128 runs (170 atoms): 224 to 2,794 s each on 16 vCPUs (AMD EPYC, Intel Xeon).", "HSE06 single point, 4 runs (170 atoms): 547 to 1,471 s each on 16 vCPUs (AMD EPYC, Intel Xeon)."]}